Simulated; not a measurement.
{"formula": "LaInO3", "space_group": "P6_3cm", "property": "pair of antisites", "of": {"defect": "In and La on each other's sites", "charge": 0}, "method": {"name": "r²SCAN supercell, relaxed in a fixed cell", "program": "dft", "known_error": "It wasn't checked against measurement; in our tests larger cells changed it by up to 0.52 eV, and may change it by more where the two atoms aren't neighbours or leave their sites."}, "notes": ["Two nearby atoms of unlike elements, from among In and La, were exchanged in a supercell of 90 atoms that repeats every 11.4 Å, and all atoms were relaxed in the fixed cell.", "Only the neutral defect was calculated, though in a crystal with a gap a charged one may cost less.", "An element's sites are numbered in the order in which the structure lists them.", "The remaining notes are on the crystal's structure and ground state.", "The gap in r²SCAN is typically 20 to 30% too narrow, by our tests."], "values": {"energy_to_exchange_two_nearby_atoms_eV": 1.15}, "structure": {"cell": {"a": 6.61, "c": 12.437}, "sites": [["La", "2a", 0, 0, 0], ["La", "4b", "1/3", "2/3", 0.0302], ["In", "6c", 0.3337, 0, 0.2682], ["O", "2a", 0, 0, 0.2886], ["O", "4b", "1/3", "2/3", 0.2524], ["O", "6c", 0.3136, 0, 0.1012], ["O", "6c", 0.3531, 0, 0.4347]], "relaxed_in": "r²SCAN", "starting_structure": "a calculated one from the Alexandria database"}, "ground_state": {"method": "r²SCAN", "program": "dft", "energy_above_hull_meV_per_atom": 25, "magnetic_order": "none"}, "notes_on_the_results": {"notes": ["The cheapest pair is In–La2 (3.93 Å), whose exchange takes 1.15 eV.", "The mean distance to the atoms that were nearest to each site goes from 2.16 to 2.33 Å with La on In's site (5 O) and from 2.44 to 2.24 Å with In on La2's site (6 O). The distances that shorten by 0.4 Å or more, to under 3.6 Å, are 1 La–O from 3.45 to 2.78 Å and 3 O–O from 3.93 to 3.47 Å.", "The crystal's gap in r²SCAN is 2.71 eV, and the swap leaves no level deep in it, and no free electrons or holes. Its filled levels lie up to about 0.2 eV above the valence band.", "A learned potential (PET-OMat) gave DFT its first guesses, and found no other low minimum by pushing the atoms around this pair, leaving aside any in which it goes back. Also relaxed: In–La2 (3.69 Å), 0.01 eV higher; In–La1 (4.00 Å), 0.18 eV higher; In–La1 (3.63 Å), 0.18 eV higher.", "The remaining notes are on the crystal's structure and ground state.", "The crystal lies 25 meV per atom above another structure of this formula, a measured one (COD 2013696) in space group Pnma."]}, "run_times": {"this_property": ["The learned potential PET-OMat, relaxations of a supercell with an antisite pair (90 atoms, 4 defect positions): 52 s on 16 vCPUs (AMD EPYC).", "r²SCAN relaxation in a fixed cell, 5 runs (90 atoms, 2×2×2 k-mesh, 5 steps): 38 to 50 s each on 16 vCPUs (AMD EPYC), summing to 3.6 min.", "r²SCAN single point, 10 runs (90 atoms): from 41 s (2×2×2 k-mesh, spin-polarised) to 97 s (3×3×3 k-mesh) on 16 vCPUs (AMD EPYC), summing to 10 min.", "r²SCAN single point, 2 runs (30 atoms): 19 s (24 k-points) and 36 s (81 k-points) on 4 vCPUs (AMD EPYC).", "Together these used 3.9 vCPU-hours.", "Its runs, timed or not, include those on the perfect crystal."]}}